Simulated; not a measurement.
{"formula": "HoAgS2", "space_group": "P4_12_12", "property": "effective masses", "method": {"name": "r²SCAN without spin–orbit coupling or phonons, as the bare bands' conductivity masses, averaged over each edge's carriers at 300 K", "program": "Our DFT code and BoltzTraP2 26.3.1", "known_error": "We have no test with 4f electrons in the core, and in our tests against HSE06 with spin–orbit coupling, r²SCAN's mean masses were 8% off for the electrons of 12 semiconductors and 13% off for the holes of nine, which were mostly too light."}, "notes": ["A carrier's mass is the harmonic mean over directions.", "The distance to the next band is the least at one k-point, among the states within 0.1 eV of the edge.", "Real 4f levels, which are left out, can lie within the gap, and then take the place of a band edge.", "Coordinates of k are in the reciprocal axes of the conventional cell.", "The remaining notes are on the crystal's structure and ground state.", "Ho is calculated as trivalent, with its 4f electrons held in the core, so their moment and levels are left out. Its PAW file is pslibrary's, regenerated with an added f projector that was set by agreement with VASP.", "r²SCAN puts Cu's and Ag's filled d levels too high, so such a compound's gap is typically 0.6 to 1.1 eV too narrow, and can close."], "values": {"electron_mass_mₑ": 0.61, "electron_masses_by_direction_mₑ": {"in the ab plane": 0.62, "along c": 0.59}, "electron_density_of_states_mass_mₑ": 0.66, "effective_density_of_conduction_states_at_300_K_per_cm3": 1.3e+19, "conduction_bottom_at": "Γ", "distance_to_the_next_conduction_band_eV": 0.0, "hole_mass_mₑ": 1.2, "hole_masses_by_direction_mₑ": {"in the ab plane": 0.89, "along c": 6.0}, "hole_density_of_states_mass_mₑ": 2.9, "effective_density_of_valence_states_at_300_K_per_cm3": 1.2e+20, "valence_top_at": "near k = (0.05, 0, 0.17)", "distance_to_the_next_valence_band_eV": 0.0}, "structure": {"cell": {"a": 7.6, "c": 12.378}, "sites": [["Ag", "8b", 0.0165, 0.2612, 0.1863], ["Ho", "8b", 0.001, 0.2502, 0.628], ["S", "8b", 0.0187, 0.2312, 0.8492], ["S", "8b", 0.0226, 0.2722, 0.4074]], "relaxed_in": "r²SCAN", "starting_structure": "a measured one from the Crystallography Open Database"}, "ground_state": {"method": "r²SCAN", "program": "our DFT code", "energy_above_hull_meV_per_atom": 0, "magnetic_order_without_4f_moments": "none"}, "notes_on_the_results": {"notes": ["The remaining notes are on the crystal's structure and ground state.", "The crystal's relaxation began in space group P2_1 with 32 atoms in the primitive cell, and ended within 0.03 Å of the higher symmetry of space group P4_12_12."]}, "run_times": {"this_property": ["Our DFT code, r²SCAN single point with band energies, 6 runs (32 atoms, 18 k-points): from 28 s (bands at 28 k-points) to 3.2 min (bands at 257 k-points) on 16 vCPUs (AMD EPYC), summing to 13 min.", "Our DFT code, r²SCAN single point with band energies (32 atoms, 18 k-points, bands at 1 k-point): 45 s on 4 vCPUs (AMD EPYC).", "BoltzTraP2, band interpolation and Boltzmann transport (32 atoms, 9 bands, 691 irreducible k-points): 9 s on 4 vCPUs (Intel Xeon).", "Together these used 3.6 vCPU-hours."]}}